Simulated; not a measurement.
{"fragment": "Al(CH3)3", "formula": "AlC3H9", "covered_by": "acac*, 4 in the cell, or 2.4 a nm²", "abbreviations": {"acac": "acetylacetonate, C5H7O2"}, "face": "NiAl(110)", "about": "Part of a network of reactions for the thermal atomic layer deposition of NiAl on itself. The slab was cut from the crystal at rev-vdW-DF2's lattice (a = 2.881 Å), and is 6.2 Å thick, with its lowest 50% of atoms held and Al and Ni outermost. In rev-vdW-DF2 it had the lowest surface energy of 8 endings of 5 low-index faces that aren't polar, each in its smallest cell, at chemical potentials midway between those of the film's equilibria with its two neighbouring solids. In rev-vdW-DF2's tests of this slab with Cl, CO and an adatom, a finer k-mesh than the energies' moved an energy of adsorption by up to 0.02 eV (1.2%), a wider cell (where the site was the same) by 0.01 eV (1.1%), and more held layers by 0.04 eV (2.9%), where the percentages are of those energies' mean size.", "method": "Plane-wave PAW DFT in our DFT code. rev-vdW-DF2 made the structures and vibrations, from starts that learned potentials proposed, and r²SCAN+rVV10, optB88-vdW and RPBE are single points on those structures. optB88-vdW is close kin to rev-vdW-DF2, so their agreement shows little. RPBE has no dispersion, so it binds large fragments too weakly, to the slab and to each other. A star marks what is adsorbed. Energies are electronic, with no zero-point energy unless they say so. PET-MAD ran with D3 dispersion. The slab is Al56Ni56, with its lowest 56 atoms held, in a cell of 1.64 nm² by 27.5 Å, with a dipole correction. Its k-mesh is 2×2 shifted for structures and 3×3 for energies, which are extrapolated from a Gaussian smearing of 0.2 eV. Each energy had a search for lower electronic states. rev-vdW-DF2's also tested for a magnet, and the other methods have spin only where it found one. In a bond or a structure the slab's atoms are marked (s) and the layer's (l), and z is from the slab's highest atom under the layer alone. Atoms count as bonded within 1.22 times the sum of their covalent radii plus 0.1 Å, and hollows of different stacking aren't told apart. Wavenumbers are with the slab held still, so by the reduced mass the stretch of a bond to one of its atoms is too low, by up to about half where that atom is much the lighter. The layer is held still too, so the stretch of a heavy atom's bond to one of its light atoms can be several times too low. The layer's copies are spectators, and whatever the equation names is added to them. Every structure has that same count, which stay whole on the slab but are arranged anew, and its energy is taken against the layer alone, as its own search arranged it, which needn't be the lowest way. What is added can squeeze the spectators into the rest of a small cell, which can cost more than on a wide face at this coverage. Only a metal atom that is added, bare or in a complex, may bond to spectators, and not if one of its ligands is their like. Any other bond to one counts as another species, and so as another step. Whether such a layer would form, or last at a process's temperature, isn't tested here.", "the_layer_alone_in_rev-vdW-DF2": {"copies_by_their_bonds": {"O to 1 Al (×2)": 4}}, "known_errors": ["Against 9 binding energies of H, O and small molecules on Ru, Rh and Ir, derived from measurements, the mean absolute error was 0.33 eV (29% of the mean size) in rev-vdW-DF2, 0.49 (43%) in r²SCAN+rVV10, 0.33 (29%) in optB88-vdW and 0.29 (25%) in RPBE. In rev-vdW-DF2, all of them were too strong. RPBE's error is mostly that of NH₃ and two alkanes, which it binds too weakly or not at all. In rev-vdW-DF2, 7 differences between them of over 0.2 eV (0.61 on average) were 25% off, and 100% had the right sign. So rev-vdW-DF2 missed our pass mark (0.2 eV and 25%, with differences under 50% off and 85% right in sign). Trends between faces are barely tested. No measured case had a halogen, a precursor or a large ligand, or was on Mo or a compound.", "In all 26 whole reactions that were checked against tabulated enthalpies (of metal halides, carbonyls and RuO₄), all four methods put the way from the gaseous precursor to the film too far uphill, by a mean 1.6 to 1.9 eV a molecule (47% to 57% of the mean size). Their spread doesn't show this error, and how it's shared among the steps is unknown.", "That check is of clean faces. Among spectators only two values were checked, water's binding among O on Ru and CO's barrier to burning among O on Rh (with 0.44 of a layer, against the measured 0.5), and the mean absolute error was 0.18 eV (20% of the mean size) in rev-vdW-DF2, 0.33 (37%) in r²SCAN+rVV10, 0.18 (21%) in optB88-vdW and 0.27 (30%) in RPBE. These are too few for a pass.", "A lower arrangement may exist. A fragment that is no step's reactant has seldom had such a start.", "Of 161 random states and tops on covered faces, a search twice as long from another seed found one lower by over 0.1 eV for 29 (18%), by 1.12 eV at most, and only a higher one for 25. It found one for 1 of the 2 that had none.", "In 14 random cases with no spin in the narrower cells, VASP's r²SCAN+rVV10 gave the saddles' heights over their two ends within 0.008 eV of this program's on average (1.0% of their mean size), and 0.04 eV at worst."], "search": "The learned potential PET-MAD relaxed 56 starts, and then 48 changes to the lowest. The starts brought the free molecule down onto the layer or into a hole in it, or took its poses from the clean face, so a lower form may lie behind a barrier. Some were set aside, as it broke up (3 starts). Another learned potential relaxed the lowest again. DFT relaxed 5 of the proposed structures.", "reaction": "Al(CH3)3(g) → Al(CH3)3*", "its_energy_eV": {"covered": {"rev-vdW-DF2": -0.56, "r²SCAN+rVV10": -0.77, "optB88-vdW": -0.7, "RPBE": 1.23, "range": "2.00 eV, 245% of their mean size (0.21 eV without RPBE)", "signs": "differ, but only by RPBE's"}, "clean": {"rev-vdW-DF2": -0.91, "r²SCAN+rVV10": -1.08, "optB88-vdW": -0.93, "RPBE": 0.05}}, "rise_from_the_clean_face_eV": {"rev-vdW-DF2": 0.35, "r²SCAN+rVV10": 0.31, "optB88-vdW": 0.23, "RPBE": 1.18, "range": "0.95 eV, 184% of their mean size (0.12 eV without RPBE)", "signs": "agree"}, "entrance": "PET-MAD pressed the molecule through the layer onto the slab and lifted it off in several ways, and DFT relaxed only the highest point of the lowest one or two, with the height of its centre held and springs that keep its bonds from stretching far, which can raise it. A point whose layer then moved by over 0.8 Å is passed over, so the easiest way in may be lower. It lay 6.5 Å from the slab, and at -0.06 eV against the free molecule in rev-vdW-DF2. So no clear barrier over the gas was seen, but the potential may hide one further in. The layer moved by up to 0.4 Å in that relaxation, so a point further in may lie higher.", "in_rev-vdW-DF2": {"bonded": "Al to 2 Al and 1 Ni; C to 1 Al", "bonded_on_the_clean_face": "Al to 2 Al and 2 Ni; C to 1 Al", "bonds_to_the_slab_Å": {"Al1–Ni(s)": [2.46], "Al1–Al(s)": [2.82, 2.93], "C10–Al(s)": [2.17]}, "own_bonds_Å": {"Al1–C2": 2.02, "Al1–C6": 1.99, "Al1–C10": 2.25}, "bader_charge_e": -0.17, "bader_charges_e": {"Al1": 2.12, "C2": -0.68, "C6": -0.65, "C10": -0.84}, "work_function_eV": {"the_layer_alone": 3.18, "with_it": 3.26}, "wavenumbers_cm-1": "83 104 114 135 152 173 198 210 235 256 269 295 383 538 543 570 600 621 658 669 709 1144 1150 1177 1368 1380 1391 1398 1406 1420 2877 2894 2923 2959 2966 2982 2994 3027 3031", "to_the_nearest_spectators_Å": ["H7–H(l) 2.12", "H13–O(l) 2.43", "H12–C(l) 2.54"], "structure_Å": "Al1 0.00 0.00 1.93; C2 -0.76 -1.69 2.72; H3 -0.52 -2.66 2.26; H4 -0.41 -1.72 3.77; H5 -1.86 -1.60 2.73; C6 -0.21 1.36 3.37; H7 -0.06 2.40 3.06; H8 0.48 1.15 4.21; H9 -1.23 1.26 3.78; C10 2.14 -0.67 2.10; H11 1.77 -0.37 3.10; H12 2.18 -1.77 2.09; H13 3.17 -0.28 2.08; Al(s) 2.03 -0.18 -0.02; Al(s) -0.32 -1.85 -0.32; Ni(s) -0.30 0.64 -0.43; H(l) 0.64 4.21 3.92; O(l) 4.56 1.70 1.87; C(l) 4.05 -3.30 2.85"}, "notes": ["Some of the clean face's values are from a cell of another width."], "run_times": ["a search for a fragment's layers with the learned potential PET-MAD (224 atoms): 5,037 s on 16 vCPUs (AMD EPYC).", "anneals by molecular dynamics, and relaxations with a learned potential, and not DFT (168 atoms): 86 s on one shared H100.", "relaxations with a learned potential, and not DFT, 2 runs (168 to 181 atoms): 3 to 4 s each on one shared H100.", "rev-vdW-DF2 relaxation of a slab in our DFT code, 9 runs (168 to 181 atoms): 315 to 819 s each on 16 vCPUs (AMD EPYC, Intel Xeon).", "rev-vdW-DF2 single point on a slab in our DFT code, with a search for lower electronic states, 6 runs (168 to 181 atoms): 87 to 1,458 s each on 16 vCPUs (AMD EPYC, Intel Xeon).", "a search for a fragment's poses with the learned potential PET-MAD (125 atoms): 1,481 s on 16 vCPUs (Intel Xeon).", "a search for a fragment's poses among spectators with the learned potential PET-MAD (181 atoms): 2,568 s on 16 vCPUs (Intel Xeon).", "r²SCAN+rVV10 single point on a slab in our DFT code, with a search for lower electronic states, 4 runs (168 to 181 atoms): 252 to 626 s each on 16 vCPUs (AMD EPYC, Intel Xeon).", "optB88-vdW single point on a slab in our DFT code, with a search for lower electronic states, 4 runs (168 to 181 atoms): 88 to 163 s each on 16 vCPUs (AMD EPYC, Intel Xeon).", "RPBE single point on a slab in our DFT code, with a search for lower electronic states, 4 runs (168 to 181 atoms): 69 to 190 s each on 16 vCPUs (AMD EPYC, Intel Xeon).", "rev-vdW-DF2 force constants of an adsorbate by finite differences in our DFT code, 3 runs (181 atoms): 724 to 2,212 s each on 16 vCPUs (AMD EPYC, Intel Xeon).", "rev-vdW-DF2 relaxation with a molecule's height held in our DFT code, with the learned potential PET-MAD choosing the steps, 2 runs (181 atoms): 224 to 338 s each on 16 vCPUs (AMD EPYC, Intel Xeon)."]}